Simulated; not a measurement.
{"material": "amorphous Ta₇₆Y₁₃Hf₁₁ oxide", "family": "amorphous high-κ oxides", "design": {"base": "Ta", "second": "Hf", "second_percent": 11, "third": "Y", "third_percent": 13, "fourth": null, "fourth_percent": 0, "nitrogen": 0}, "nominal_atomic_percent": {"Hf": 3.32, "O": 69.83, "Ta": 22.93, "Y": 3.92}, "method": "One cell of this glass, which learned potentials quenched from the melt and DFT then relaxed. One cell's values scatter about the glass's. Springs kept the hot anions from pairing. So fast a quench leaves more disorder than a real glass has, and the composition may really crystallise or unmix. VASP then calculated the cells in r²SCAN+rVV10 at one k-point, without spin. A cell counts as relaxed if no force is over 0.15 eV/Å. A learned potential proposes how the ions follow a strain or a field, and directions in which it slides are pinned. That can leave one cell's modulus a fifth too high. The moduli are Voigt's averages, an upper bound. Neighbours are counted within 1.32 times the cation's usual distance to its three nearest anions, and their means are over the cations. The mean bond length averages each kind of bond's median. The formation energy is from the elements' crystals and molecules, whose runs had their own cutoff and k-meshes, with no correction. The electrons' responses are plain r²SCAN's. The spectrum is of independent electrons on a finer mesh, with the empty bands raised by HSE06's shift. Tauc's line is fitted where α is 30,000 to 200,000 per cm, and no gap is given where it ends well below the cells' lowest transitions. The index is at 633 nm, from ε∞ in a finite field, with that spectrum's dispersion.", "check_against_measurements": {"summary": "Against measurements on dense films and bulk glasses of oxides and oxynitrides, this method's mean error, and its root-mean-square error in a change, were: density 1% low and 5% (45 cases); Young's modulus 18% low and 21% (29 cases); index 1% high and 3% (34 cases); dielectric constant κ 3% low and 37% (76 cases); Tauc gap 13% low and 23% (31 cases, and 1 with no value). Over amorphous materials of all sorts, they were 1% high and 2% for 50 bond lengths, and 1% high and 13% for 53 coordination numbers. No formation energy or thermal conductivity was compared.", "properties": {"density": {"bar": "met", "least_change_taken_as_resolved": "12%"}, "Young's modulus": {"bar": "missed, with an error in a change of 21% (23% among films), against a bar of 11% and 64% for predicting no change", "least_change_taken_as_resolved": "26%"}, "refractive index": {"bar": "missed, with an error in a change of 4.1% among films, against a bar of 3.5% and 19% for predicting no change", "least_change_taken_as_resolved": "7%"}, "dielectric constant κ": {"bar": "missed, with an error in a change of 37% (45% among films), against a bar of 15% and 90% for predicting no change", "least_change_taken_as_resolved": "57%"}, "Tauc gap": {"bar": "missed, with an error in a change of 23%, against a bar of 9% and 39% for predicting no change", "least_change_taken_as_resolved": "26%"}, "mean bond length": {"bar": "missed, with an error in a change of 2.7% among films, against a bar of 2% and 22% for predicting no change", "least_change_taken_as_resolved": "4%"}, "mean coordination number": {"bar": "missed, with an error in a change of 13% (15% among films), against a bar of 10% and 69% for predicting no change", "least_change_taken_as_resolved": "17%"}}}, "atoms_in_the_cell": {"Hf": 3, "O": 72, "Ta": 24, "Y": 4}, "density_g_per_cm3": 7.801, "youngs_modulus_gpa": 93.091, "mean_coordination": 6.0, "mean_bond_length_angstrom": 2.044, "formation_energy_ev_per_atom": -3.208, "static_dielectric_constant": 19.107, "refractive_index": 2.118, "tauc_gap_ev": 4.81, "bulk_modulus_gpa": 85.819, "shear_modulus_gpa": 35.283, "electronic_dielectric_constant": 4.31, "hse06_gap_between_levels_at_gamma_ev": 4.798, "failures": [], "structure_from_the_learned_potential": {"cubic_cell_side_angstrom": 11.108, "positions_angstrom": {"Hf": [[6.818, 10.106, 11.028], [4.432, 0.091, 3.029], [10.953, 1.534, 9.057]], "O": [[4.403, 6.337, 2.907], [7.394, 5.191, 3.42], [1.116, 9.678, 2.273], [8.124, 10.164, 9.353], [0.519, 0.453, 7.613], [10.498, 3.891, 2.938], [3.841, 4.346, 5.745], [4.077, 7.972, 1.107], [5.149, 1.661, 1.96], [5.485, 9.012, 9.974], [0.167, 8.005, 6.215], [10.924, 0.771, 2.04], [0.664, 3.407, 9.394], [1.614, 2.941, 1.169], [1.329, 6.105, 8.248], [1.845, 7.572, 0.304], [4.129, 10.714, 5.305], [8.003, 7.644, 5.753], [6.853, 2.681, 4.17], [2.074, 5.695, 2.242], [1.626, 3.989, 4.264], [3.364, 10.994, 1.035], [2.593, 0.857, 3.43], [4.526, 4.572, 0.877], [10.085, 7.91, 1.31], [6.205, 6.754, 1.366], [9.071, 3.319, 4.814], [4.849, 4.083, 3.554], [6.007, 5.653, 5.728], [0.048, 3.776, 6.819], [8.163, 0.859, 5.975], [6.271, 0.032, 3.988], [9.53, 9.807, 6.95], [6.689, 7.199, 8.159], [9.107, 10.558, 3.708], [8.617, 1.815, 2.564], [5.784, 9.86, 1.753], [9.728, 6.062, 7.349], [2.295, 9.243, 7.316], [5.382, 8.172, 4.572], [3.892, 0.192, 8.244], [2.329, 5.11, 10.623], [7.312, 5.585, 10.321], [10.421, 0.201, 10.466], [7.008, 3.613, 1.364], [5.001, 2.013, 6.062], [9.556, 2.713, 0.074], [1.079, 10.143, 5.077], [9.055, 1.301, 8.281], [0.132, 1.632, 4.654], [7.687, 8.188, 10.837], [6.555, 1.065, 7.988], [6.943, 3.633, 6.881], [4.337, 7.704, 6.988], [6.406, 9.918, 6.849], [6.75, 3.106, 9.857], [1.835, 1.273, 9.942], [8.794, 10.172, 1.045], [10.51, 5.564, 4.75], [3.622, 9.262, 3.033], [2.631, 9.665, 10.245], [7.45, 1.035, 0.379], [4.385, 6.602, 10.073], [5.388, 0.451, 10.506], [10.11, 7.83, 3.826], [9.135, 5.117, 1.442], [9.143, 3.799, 8.831], [0.215, 8.865, 8.87], [10.201, 5.697, 10.118], [3.997, 2.363, 10.571], [2.462, 6.677, 4.847], [7.439, 8.261, 2.921]], "Ta": [[2.211, 3.21, 10.686], [9.103, 8.927, 2.659], [9.498, 0.993, 0.881], [0.466, 9.682, 7.198], [8.062, 10.715, 7.555], [3.46, 0.277, 10.136], [6.222, 7.225, 9.951], [8.812, 4.594, 10.739], [7.838, 0.918, 4.186], [8.579, 3.736, 2.98], [5.051, 0.273, 6.783], [5.852, 2.186, 0.34], [5.893, 5.059, 2.184], [7.636, 2.691, 8.286], [3.094, 5.131, 4.165], [3.281, 6.137, 0.811], [5.464, 8.152, 2.638], [5.64, 3.703, 5.394], [10.994, 3.503, 4.93], [9.798, 7.043, 5.701], [0.902, 0.212, 3.622], [6.089, 7.387, 6.292], [2.54, 9.203, 1.165], [10.983, 5.043, 8.341]], "Y": [[10.965, 6.106, 2.468], [2.704, 7.729, 8.885], [9.799, 8.86, 10.453], [3.077, 8.699, 5.32]]}}, "structure_relaxed_by_dft": {"cubic_cell_side_angstrom": 11.077, "positions_angstrom": {"Hf": [[6.819, 10.033, 11.035], [4.509, 0.12, 3.043], [10.893, 1.533, 9.143]], "O": [[4.533, 6.363, 3.142], [7.339, 5.202, 3.344], [1.118, 9.667, 2.274], [8.131, 10.023, 9.348], [0.479, 0.47, 7.661], [10.425, 3.88, 2.951], [3.821, 4.469, 5.748], [3.983, 7.896, 1.188], [5.185, 1.661, 1.904], [5.45, 8.962, 10.02], [0.175, 7.962, 6.226], [10.902, 0.811, 2.1], [0.727, 3.376, 9.318], [1.636, 2.987, 1.156], [1.349, 6.098, 8.119], [1.765, 7.613, 0.228], [4.135, 10.725, 5.256], [7.975, 7.696, 5.792], [6.818, 2.783, 4.116], [2.099, 5.726, 2.224], [1.589, 4.004, 4.238], [3.386, 10.971, 1.013], [2.649, 0.878, 3.397], [4.358, 4.612, 0.889], [10.043, 7.836, 1.374], [6.099, 6.73, 1.306], [9.058, 2.958, 4.702], [4.74, 4.045, 3.519], [6.038, 5.699, 5.699], [0.035, 3.792, 6.766], [8.109, 0.924, 6.086], [6.324, 0.2, 4.028], [9.501, 9.796, 6.863], [6.646, 7.209, 8.176], [9.082, 10.56, 3.75], [8.511, 1.811, 2.458], [5.785, 9.852, 1.78], [9.681, 6.073, 7.408], [2.304, 9.283, 7.275], [5.392, 8.281, 4.616], [3.857, 0.23, 8.186], [2.169, 5.127, 10.458], [7.296, 5.547, 10.256], [10.468, 0.087, 10.504], [6.936, 3.615, 1.307], [4.97, 2.075, 6.045], [9.619, 2.582, 11.017], [1.092, 10.11, 5.072], [9.021, 1.186, 8.365], [0.248, 1.608, 4.712], [7.674, 8.121, 10.862], [6.509, 1.044, 7.999], [6.934, 3.63, 6.827], [4.28, 7.661, 6.972], [6.351, 9.866, 6.85], [6.928, 3.088, 9.836], [1.846, 1.288, 9.98], [8.784, 10.098, 1.096], [10.273, 5.47, 4.783], [3.64, 9.277, 3.031], [2.657, 9.631, 10.189], [7.479, 0.97, 0.305], [4.321, 6.585, 10.04], [5.397, 0.406, 10.444], [10.094, 7.792, 3.871], [9.111, 4.981, 1.361], [9.206, 3.706, 8.716], [0.217, 8.838, 8.825], [10.162, 5.597, 10.071], [4.07, 2.375, 10.477], [2.339, 6.731, 4.756], [7.411, 8.19, 2.93]], "Ta": [[2.264, 3.208, 10.64], [9.079, 8.887, 2.719], [9.494, 0.922, 0.893], [0.459, 9.694, 7.164], [8.031, 10.626, 7.574], [3.467, 0.265, 10.086], [6.195, 7.183, 9.984], [8.749, 4.463, 10.633], [7.943, 1.035, 4.255], [8.478, 3.723, 2.927], [5.037, 0.314, 6.745], [5.892, 2.126, 0.277], [5.776, 5.047, 2.152], [7.674, 2.625, 8.177], [3.051, 5.177, 4.147], [3.115, 6.151, 0.637], [5.432, 8.124, 2.683], [5.606, 3.765, 5.366], [10.955, 3.463, 4.901], [9.745, 7.02, 5.756], [0.963, 0.222, 3.613], [6.069, 7.439, 6.309], [2.546, 9.215, 1.156], [10.993, 5.01, 8.313]], "Y": [[10.913, 6.051, 2.52], [2.685, 7.728, 8.761], [9.826, 8.759, 10.459], [3.065, 8.706, 5.29]]}}, "run_times": ["melt and quench on the learned potential PET-MAD-S 1.6 (with VASP's single points, to correct its pressure), 6 runs (96 to 103 atoms): 5,381 to 6,506 s each on 4 vCPUs (AMD EPYC).", "r²SCAN+rVV10 relaxation in VASP, 6 runs (96 to 103 atoms): 299 to 1,904 s each on 16 vCPUs (AMD EPYC, Intel Xeon).", "r²SCAN response to a field in VASP, 4 runs (96 to 103 atoms): 1,402 to 3,772 s each on 16 vCPUs (AMD EPYC, Intel Xeon).", "r²SCAN+rVV10 force constants in VASP, 4 runs (96 to 103 atoms): 543 to 1,105 s each on 16 vCPUs (AMD EPYC, Intel Xeon).", "r²SCAN+rVV10 elastic constants in VASP, 6 runs (96 to 103 atoms): 858 to 1,657 s each on 16 vCPUs (AMD EPYC, Intel Xeon).", "HSE06 levels in VASP, 4 runs (96 to 103 atoms): 284 to 502 s each on 16 vCPUs (AMD EPYC, Intel Xeon).", "r²SCAN optical spectrum in VASP, 4 runs (96 to 103 atoms): 467 to 1,299 s each on 16 vCPUs (AMD EPYC, Intel Xeon).", "r²SCAN response to a field in VASP (again, by damped steps, as the Born charges had missed their sum rule), 2 runs (99 to 103 atoms): 8,219 to 9,401 s each on 16 vCPUs (AMD EPYC)."]}